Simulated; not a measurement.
{"formula": "K3MnCrO8", "space_group": "R3m", "property": "point defect", "of": {"defect": "interstitial Mn"}, "method": {"name": "DD-RSH-CAM supercell at one k-point, with the atoms held where r²SCAN left them after a search in PBEsol, and corrected for its size", "program": "VASP 6.6.1, with our DFT code for the band gap and the permittivities, and pydefect 0.10.1 for the correction"}, "notes": ["Charges from +3 to +1 were calculated, in a supercell of 52 atoms whose images lie 9.7 Å apart. There, at one mean-value k-point, away from Γ, VASP relaxed twelve defect structures with PBEsol, and then, with r²SCAN, the best at each charge that the defect held. A relaxation stops, often at its first step in the second functional, once it is predicted to gain under 4 meV more in the first or 8 meV in the second, and that gain is counted. One that runs out of steps may have up to 50 meV left. The size correction (after Kumagai and Oba) uses a static permittivity of 5.7 to 8.5 by axis.", "Only its likeliest places were calculated, so a lower one may have been missed."], "caution": "Some of these results are doubtful; see the notes after them.", "values": {"stable_charges": null, "transition_levels": null}, "structure": {"cell": {"a": 5.755, "c": 21.16}, "sites": [["K", "3a", 0, 0, 0], ["K", "3a", 0, 0, 0.1935], ["K", "3a", 0, 0, 0.4054], ["Mn", "3a", 0, 0, 0.6066], ["Cr", "3a", 0, 0, 0.7921], ["O", "3a", 0, 0, 0.5316], ["O", "3a", 0, 0, 0.8696], ["O", "9b", 0.1547, 0.8453, 0.7653], ["O", "9b", 0.1821, 0.8179, 0.2984]], "relaxed_in": "r²SCAN", "starting_structure": "a calculated one from the Materials Project"}, "ground_state": {"method": "r²SCAN", "program": "our DFT code", "energy_above_hull_meV_per_atom": 8, "magnetic_order": "none"}, "notes_on_the_results": {"notes": ["VASP then ran DD-RSH-CAM on three of the defect's structures and on the perfect cell, with the atoms held. Those are the states that were stable in r²SCAN or might become so, with any other spin that lay lowest in PBEsol but that neither of the two could hold, and the hybrid hasn't tested any other charge. The valence-band top is the perfect cell's highest level, moved by r²SCAN's step from its k-point to the true top, and the gap of 4.0 eV is DD-RSH-CAM's by our DFT code. DD-RSH-CAM's share of exact exchange falls from 100% at short range to 33% at long range, which is the inverse of the crystal's electronic permittivity, and is half way between at 0.4 Å. Where a band edge is made of d levels whose shell isn't full, DD-RSH-CAM's gap can be far too wide: by 1 to 3 eV in the monoxides from MnO to NiO (Liu et al., 2020, J. Phys.: Condens. Matter 32, 015502). In our tests it is 0.7 eV too wide in TiO₂, whose shell is empty, and in LiCoO₂, whose cobalt has no moment, it is 6.5 eV where HSE06 gives 4.2.", "Its levels in DD-RSH-CAM aren't settled, since not every run finished soundly.", "Counting from the valence-band top, the study from r²SCAN's energies, in HSE06's gap of 2.1 eV, has (+2/+1) at 0.64 eV; (+1/0) not settled. That puts (+2/+1) 1.41 eV below HSE06's conduction-band bottom.", "These further numbers aren't settled. By DD-RSH-CAM's own states, at +2 and +1, (+2/+1) lies 1.25 eV below the conduction-band bottom.", "The remaining notes are on the crystal's structure and ground state.", "At its size, the gap in r²SCAN is typically 20 to 40% too narrow, by our tests, and can be under half the real one."], "on_the_method": {"known_error": "This sort of defect wasn't checked systematically, but donors' levels deeper than 0.1 eV were 0.4 eV from measured ones on average, and anion vacancies' 0.2 eV."}}, "run_times": {"this_property": ["Our DFT code, r²SCAN DFPT permittivity and Born charges with their ground state (13 atoms, 128 k-points, further k-points of its own for the field's response): 23 s on 16 vCPUs (AMD EPYC).", "Our DFT code, RPA@r²SCAN dielectric matrix at one q-point with its ground state (13 atoms, 4 k-points, 844 empty bands, 150 eV screening cutoff): 17 s on 16 vCPUs (Intel Xeon).", "Our DFT code, DD-RSH-CAM single point (13 atoms, 108 k-points): 93 s on 16 vCPUs (Intel Xeon).", "Our DFT code, DD-RSH-CAM's screened stand-in single point with band energies (13 atoms, 108 k-points, bands at 2 k-points): 1.9 min on 16 vCPUs (Intel Xeon).", "Our DFT code, r²SCAN single point (13 atoms, 4×4×4 k-mesh): 12 s on 4 vCPUs (Intel Xeon).", "Our DFT code, HSE06 single point with band energies (13 atoms, 108 k-points, bands at 2 k-points): 93 s on 16 vCPUs (Intel Xeon).", "Our DFT code, r²SCAN single point with band energies (13 atoms, 108 k-points, bands at 4 k-points): 18 s on 4 vCPUs (Intel Xeon).", "Our DFT code, r²SCAN DFPT Γ-point phonons, permittivity and Born charges with their ground state (13 atoms, 128 k-points, further k-points of its own for the field's response): 52 s on 16 vCPUs (AMD EPYC).", "pydefect, finite-size charge corrections, 23 runs: 2 to 4 s each on 4 vCPUs, summing to 51 s.", "Its runs, timed or not, include those on the perfect crystal, and the semilocal search for the defect's structures."]}}